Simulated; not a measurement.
{"formula": "Ba2Mg4GaGe3", "space_group": "P-4m2", "property": "optical response and colour of a metal", "method": {"name": "r²SCAN", "program": "dft", "known_error": "In our tests on 21 metals, its reflectance near 633 nm missed the measured one by 4 percentage points in the median, but by 19 to 28 in copper, TiN and AuAl₂, and in an earlier test by 38 in VN."}, "notes": ["The spectrum is that of independent particles, without local fields or spin–orbit coupling. The free electrons' damping isn't calculated, but taken as 0.1 eV. The transitions between bands are smeared by 0.1 eV, and their lifetimes, which would smooth peaks and dips, are left out.", "A reflectance is a flat surface's at normal incidence, and the colour is that of its mirror reflection in daylight. They and ε are means over polarisations. The film is free-standing and has that mean ε, and the sunlight is AM1.5G. The sphere is far smaller than the wavelength, and a value for a range is a mean over photon energy. The dip is the lowest clear local minimum from 390 to 750 nm, and its place is only rough.", "The lowest plasmon is taken as the first energy at which ε₁ rises through zero with an ε₂ under 2, or under 5 if that zero is sharp. The strongest peak of energy loss can lie far higher. Over 8 eV ε₁ often grazes zero, so the plasmon can be many eV wide, and another zero could have counted. Its energy hasn't been tested against measurement."], "values": {"unscreened_plasma_energy_of_free_electrons_eV": 3.47, "least_unscreened_plasma_energy_over_polarisations_eV": 1.21, "polarisation_of_plasmon_and_onset": "across c", "lowest_plasmon_eV": 11.77, "interband_onset_eV": null, "reflectance_percent": {"450 nm": 47, "550 nm": 40, "633 nm": 36, "650 nm": 36}, "permittivity_at_633_nm": {"ε1": 8.1, "ε2": 11}, "dip_in_reflectance": {"wavelength_nm": 620, "reflectance_percent": 36}, "interband_ε2": {"0.5 eV": 26, "0.75 eV": 19, "1 eV": 16, "1.25 eV": 10, "1.5 eV": 8.2, "2 eV": 10, "3 eV": 19, "5 eV": 5.6}, "colour_CIELAB": {"L*": 69, "a*": -2, "b*": -9, "C*": 9}, "sunlight_absorbed_by_an_opaque_piece_percent": 51, "daylight_through_a_10_nm_film_percent": 32, "width_of_hyperbolic_range_eV": 0.0, "absorption_of_a_small_sphere_in_water_um2_per_um3": {"400 to 700 nm": 12, "700 to 1350 nm": 8.9}, "mean_interband_ε2_from_800_to_2500_nm": 16}, "structure": {"cell": {"a": 4.668, "c": 11.463}, "sites": [["Ba", "2g", 0, 0.5, 0.2504], ["Mg", "1a", 0, 0, 0], ["Mg", "1b", 0.5, 0.5, 0], ["Mg", "2g", 0, 0.5, 0.6303], ["Ga", "1c", 0.5, 0.5, 0.5], ["Ge", "1d", 0, 0, 0.5], ["Ge", "2g", 0, 0.5, 0.8668]], "relaxed_in": "r²SCAN", "starting_structure": "a calculated one from the Alexandria database"}, "ground_state": {"method": "r²SCAN", "program": "dft", "energy_above_hull_meV_per_atom": 41, "magnetic_order": "none"}, "notes_on_the_results": {"notes": ["The free electrons' plasma energy is 3.47 eV (4.2 across c and 1.2 along c). The plasmon is given for light polarised across c, where the crystal conducts best. That polarisation's ε₁ first rises through zero at 1.70 eV, but with an ε₂ of 7.8 that is too damped to count as a plasmon. The lowest zero that is sharp, or has little loss, is the plasmon at 11.77 eV.", "Up to 8 eV, the mean ε₂ of the transitions between bands has a local peak of 19 at 3.0 eV. For light polarised across c, the ε₂ of the transitions between bands is already over 1 at 0.3 eV, the lowest energy that is looked at, so no onset is given. A clear window, in which it stays under 1 just above the plasmon, is looked for only where the plasmon lies under 5 eV.", "At 633 nm, by axis, ε is 3.8 + 7.2i across c and 17 + 17i along c. Depending on the polarisation, it reflects 30% across c and 47% along c, a contrast of 17 points.", "Between 0.5 and 5 eV, a small sphere of it in water absorbs with its most prominent peak at 1.61 eV, where its cross-section for each volume is 14 μm² per μm³ and ε is −1.4 + 8.1i for the polarisation that absorbs most. By 5 eV that cross-section has risen further, to 95. The sphere's plasmon needs ε₁ near −3.5 and a small ε₂.", "From 0.3 eV, the lowest energy that is looked at, to 1.69 eV, ε₁ is negative for one polarisation and positive for another, and that is the widest of several such stretches. But to count as hyperbolic it has to be larger in size than ε₂ in both, and no such range is 0.05 eV wide. Within that stretch it comes nearest at 1.28 eV, where ε is −10 + 12i across c and 15 + 7.4i along c."]}, "run_times": {"this_property": ["r²SCAN single point with independent-particle optics (10 atoms, 256 k-points, 128-point k-mesh for the optics, 138 bands, k·p interpolation between the k-points): 2.4 min on 4 vCPUs (Intel Xeon)."]}}